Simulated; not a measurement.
{"formula": "AuV2S4", "space_group": "Imm2", "property": "spontaneous polarisation and its reversal", "method": {"name": "r²SCAN, with a search for a non-polar structure from which the Berry phase could be followed, at 0 K", "program": "The DFT code, with our own scripts for that search", "known_error": "The error of these figures isn't known, since our tests against measurement counted no such run."}, "notes": ["Of two far references that were found, DFT was given only the one that a learned potential, PET-OMat, chose after relaxing each itself. No value here is the potential's.", "References were sought only in the cell of the crystal's magnetic order. An antipolar order that needs a larger cell wasn't tried, and could lie far lower, even below the crystal.", "The values leave out spin–orbit coupling.", "The remaining notes are on the crystal's structure and ground state.", "r²SCAN can choose the wrong magnetic order, or give one to a crystal that really has none."], "caution": "Some of these results are doubtful; see the notes after them.", "values": {"spontaneous_polarisation_μC_per_cm2": null, "switching_barrier_upper_bound_meV_per_atom": null, "polar_well_depth_upper_bound_meV_per_atom": null, "ideal_switching_field_upper_bound_MV_per_cm": null}, "structure": {"cell": {"a": 3.229, "b": 14.921, "c": 5.631}, "sites": [["Au", "2a", 0, 0, 0], ["V", "4d", 0, 0.2499, 0.3329], ["S", "4d", 0, 0.1535, 1.0008], ["S", "4d", 0, 0.3463, 1.0007]], "relaxed_in": "r²SCAN", "starting_structure": "a calculated one, made by putting other elements into a structure from the Materials Project or the Crystallography Open Database and relaxing it with the learned potential PET-OMat"}, "ground_state": {"method": "r²SCAN", "program": "dft", "energy_above_hull_meV_per_atom": 27, "magnetic_order": "antiferromagnetic"}, "notes_on_the_results": {"notes": ["No polarisation or barrier is given. The reference is a non-polar structure halfway to the reversed crystal, but it came out with no gap, or one under 0.15 eV, which in a magnet may be a failing of the calculation. Each atom is taken straight to a nearby place of its kind in the reversed copy, so routes on which a group turns far, and most on which layers slide, aren't tried.", "Relaxed with its symmetry held, the reference has space group Pmmn, and came out 5.9 meV per atom below the crystal.", "With its own axes and origin (choice 2), it has a = 3.324 Å, b = 14.119 Å and c = 5.941 Å, with Au at 2a (0.25, 0.25, 0.0888), V at 4e (0.25, 0.5004, 0.7116), S at 4e (0.25, 0.0879, 0.0788) and S at 4e (0.25, 0.6058, 0.4184).", "Another reference, in space group Pmmm, lies 218 meV per atom above the crystal. It gives no polarisation, since it came out with no gap, or one under 0.15 eV, which in a magnet may be a failing of the calculation.", "The lowest reference did relax, but we give no depth for the polar well where a calculation on its route failed or is in doubt.", "The search went on to far references, which take a large shear, or a shift of over 1.2 Å for some atom or 0.56 Å as a root mean square, but any that DFT was given couldn't be relaxed, or changed too far as it relaxed.", "The reference lies below the crystal, so the crystal is at best metastable.", "The remaining notes are on the crystal's structure and ground state.", "In its magnetic order, a distortion shifts atoms by up to 0.02 Å, which is averaged out in the structure that is given.", "The ground state's band edges weren't searched for again with spin–orbit coupling, so its gap with that may be too wide.", "Calculated moments can open a gap as narrow as this crystal's in one that is really a metal, as r²SCAN's do in TaSe₂, though a real gap may also be wider."]}, "run_times": {"this_property": ["r²SCAN relaxation, 8 runs (28 atoms, spin-polarised): from 33 s (84 k-points, 2 steps) to 3.8 min (192 k-points, 8 steps) on 16 vCPUs (AMD EPYC), summing to 17 min.", "r²SCAN single point (28 atoms, 180 k-points, spin-polarised): 49 s on 16 vCPUs (AMD EPYC).", "The learned potential PET-OMat, screening of polarisation-switching paths (28 atoms, 2 paths): 12 s on 4 vCPUs (Intel Xeon).", "Together these used 4.9 vCPU-hours."]}}